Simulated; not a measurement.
{"formula": "Ga4SnS7", "space_group": "Pc", "property": "point defect", "of": {"defect": "Tb on Sn's site"}, "method": {"name": "r²SCAN supercell at one k-point, searched from several starting structures in PBEsol, corrected for its size, and set against HSE06's band edges, with the 4f electrons of Tb held in the core, as many as Tb³⁺ has", "program": "VASP 6.6.1, with our DFT code for the band edges and the permittivity, and pydefect 0.10.1 for the correction", "known_error": "This sort of defect wasn't checked systematically, but donors' levels deeper than 0.1 eV were 0.4 eV from measured ones on average, and anion vacancies' 0.6 eV; any level at which the 4f shell of Tb gains or loses an electron is missing, and so is any charge that needs one; formation energies were 0.5 eV off for Schottky and Frenkel pairs, nearly all in halides, and a like calculation of neutral oxygen vacancies was 0.8 eV off."}, "notes": ["Charges from +1 to −1 were calculated, in a supercell of 48 atoms whose images lie 9.7 Å apart. There, at one mean-value k-point, away from Γ, VASP relaxed eleven defect structures with PBEsol, and then, with r²SCAN, the best at each charge that the defect held. A relaxation stops, often at its first step in the second functional, once it is predicted to gain under 4 meV more in the first or 8 meV in the second, and that gain is counted. One that runs out of steps may have up to 50 meV left. The size correction (after Kumagai and Oba) uses a static permittivity of 8 to 21 by axis.", "Only the nearest neighbours are listed, so longer bonds may be left out.", "The remaining notes are on the crystal's structure and ground state.", "The gap in r²SCAN is typically 20 to 30% too narrow, by our tests."], "caution": "Some of these results are doubtful; see the notes after them.", "structure": {"cell": {"a": 7.31, "b": 6.42, "c": 12.515, "beta": 106.36}, "sites": [["Ga", "2a", 0, 0.0605, 0], ["Ga", "2a", 0.2491, 0.4251, 0.508], ["Ga", "2a", 0.3703, 0.2469, 0.2424], ["Ga", "2a", 0.5044, 0.0726, 0.0022], ["Sn", "2a", 0.8489, 0.3677, 0.1984], ["S", "2a", 0.0916, 0.0642, 0.1915], ["S", "2a", 0.2163, 0.2435, 0.9294], ["S", "2a", 0.3629, 0.4198, 0.6924], ["S", "2a", 0.4771, 0.2628, 0.4367], ["S", "2a", 0.6029, 0.0608, 0.1935], ["S", "2a", 0.7325, 0.2586, 0.9565], ["S", "2a", 0.9626, 0.2702, 0.4358]], "relaxed_in": "r²SCAN", "starting_structure": "a measured one from the Crystallography Open Database"}, "values": {"stable_charges": null, "transition_levels": null, "formation_energy_with_fermi_level_at_valence_band_top_eV": null, "formation_energy_with_fermi_level_in_mid_gap_eV": null}, "ground_state": {"method": "r²SCAN", "program": "our DFT code", "energy_above_hull_meV_per_atom": 0, "magnetic_order": "none"}, "notes_on_the_results": {"notes": ["The band edges are HSE06's, by our DFT code, 3.2 eV apart. Aligned by the mean electrostatic potential, HSE06's valence-band top lies 0.30 eV below r²SCAN's, and its conduction-band bottom 0.25 eV above r²SCAN's, whose gap is 2.69 eV with the supercell's settings. These values leave out spin–orbit coupling, which hardly changes the ground state's gap. Unless it is said below, a deep level stays put while those edges move, so its depth changes by that edge's shift.", "The defect's levels aren't settled, since at a charge of −1 the whole cell rearranged. Started from the same rearrangement, the perfect supercell gains nothing that matters in PBEsol, so the rearrangement is the defect's own, and reaches too far for this cell.", "The study goes on without counting those runs of the defect, so none of the numbers below is settled. As the Fermi level rises through the gap, the defect's charge goes from +1 to 0. (+1/0) lies 2.44 eV above the valence-band top and 0.80 eV below the conduction-band bottom: its electron traps itself on a single Ga (one with 4 S neighbours). That comes from the closed shell's own orbital, counted from the band edge, which avoids the self-interaction that spreads such a carrier. This level moves with that edge, so HSE06's shift is no part of its depth. In our tests an electron that spreads this far over its neighbours came out up to 1 eV deeper than in HSE06, where that charge often wasn't stable. A missing state could only deepen the donor level.", "At a charge of +1, it has 6 S at 2.76 to 3.03 Å, where Sn had 4 S at 2.65 to 2.99 Å, and one S atom has moved 1.1 Å towards the defect's site. At a charge of 0 the defect has the trapped electron. 40% of its orbital is on one Ga, with 31% in all on three S and 9% on one Tb, up to 4.4 Å away. The Ga's 4 bonds to S, of 2.24 to 2.36 Å, lengthen by between 0.12 and 0.18 Å. The Ga moves 0.35 Å relative to those neighbours.", "Formation energy, not settled: 1.02 eV with the Fermi level in mid-gap (−0.60 eV at the valence-band top and 1.83 eV at the conduction-band bottom), under the conditions of growth that favour the defect most, with chemical potentials, counted from the elements at 0 K, of −4.65 eV for Tb and −0.24 eV for Sn, in equilibrium with solid Ga₂S₃ from the Materials Project, solid GaS from the Materials Project and solid Tb₃GaS₆ (structure by analogy). Where the energy is below zero, the defect would form until it had moved the Fermi level.", "At a charge of 0 the defect can capture a hole from the valence-band top, which frees 2.44 eV. Its luminescence isn't settled, since its levels aren't, so these numbers are only for information. The atoms then move, by 6.9 amu^½ Å in mass-weighted distance, and give 1.05 eV to phonons, so the emission peaks at 1.39 eV. Of that relaxation, 0.16 eV is the correction for the cell's size, mostly for the ions' polarisation beyond it. The motion and its forces are only those within the cell. By the forces that set off that motion, the phonons' mean energy is 27 meV, and so the Huang–Rhys factor is 39. That makes the band 0.40 eV wide at half its height in the cold, and 0.57 eV at 300 K. The two states' parabolas cross 0.46 eV up, which is the classical barrier to capture without light. Any error in HSE06's gap passes into these energies.", "At a charge of −1 at least one starting structure didn't settle, or rearranged the whole cell, and is left out. The 4f electrons of Tb are held in the core, so any band edge, level or trapping that they would bring is left out.", "These further numbers aren't settled. Another state at a charge of −1 isn't counted, since the whole cell rearranged. If it is counted, then by r²SCAN's own states, at +1, 0 and −1, without the trapped one, (+1/−1) lies 0.74 eV below the conduction-band bottom."]}, "run_times": {"this_property": ["Our DFT code, r²SCAN single point (24 atoms, 24 k-points): 23 s on 4 vCPUs (AMD EPYC).", "Our DFT code, HSE06 single point with band energies (24 atoms, 24 k-points, bands at 2 k-points): 3.1 min on 32 vCPUs (AMD EPYC).", "Our DFT code, r²SCAN single point with band energies (24 atoms, 36 k-points, bands at 4 k-points): 13 s on 16 vCPUs (AMD EPYC).", "Our DFT code, r²SCAN DFPT Γ-point phonons, permittivity and Born charges with their ground state (24 atoms, 36 k-points, further k-points of its own for the field's response): 2.8 min on 16 vCPUs (AMD EPYC).", "pydefect, finite-size charge corrections, 19 runs: 2 to 3 s each on 4 vCPUs, summing to 46 s.", "Its runs, timed or not, include those on the perfect crystal, and any on an element, but not those behind its hull of competing phases."]}}